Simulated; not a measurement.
{"formula": "Cr2CoIr", "space_group": "I4/mmm", "property": "Bader charges", "method": {"name": "r²SCAN, with Bader's analysis of the density", "program": "our DFT code", "known_error": "In our tests on over 100 crystals, our DFT code's and VASP's mean charges of an element differed by 0.01 e in the median, and by about 0.3 e at most, in perchlorates, where our DFT code's match a calculation with all the electrons."}, "notes": ["A Bader charge is not an oxidation state: in a salt it's usually smaller, and in an alloy it also counts how the atoms share the space.", "Our own script averages the atoms' charges, and gives any maximum of the density on a bond between two like atoms of a non-metal or metalloid to those atoms.", "Electrons between the atoms, as in an electride, count as an atom's unless the density has a maximum there.", "The values leave out spin–orbit coupling.", "The remaining notes are on the crystal's structure and ground state.", "r²SCAN puts the magnetic metals Cr, Fe and Co too low in energy beside many of their compounds, so one that has been made can seem unstable, most of all where that element is among its competing phases.", "r²SCAN can give a metal moments that are too large, or that the real one lacks, and can choose the wrong order.", "r²SCAN's large moments on Cr made several metals' volumes over 5% too large in our tests."], "caution": "The crystal's structure or ground state is in some doubt; see the notes after the results.", "structure": {"cell": {"a": 3.652, "c": 7.689}, "sites": [["Cr", "4d", 0, 0.5, 0.25], ["Co", "2a", 0, 0, 0], ["Ir", "2b", 0, 0, 0.5]], "relaxed_in": "r²SCAN", "starting_structure": "a calculated one from the Alexandria database"}, "values": {"mean_charges_e": {"Cr": 0.73, "Co": -0.11, "Ir": -1.35}, "mean_basin_volumes_Å3": {"Cr": 10.2, "Co": 11.7, "Ir": 19.0}}, "ground_state": {"method": "r²SCAN", "program": "our DFT code", "energy_above_hull_meV_per_atom": 102, "magnetic_order": "antiferromagnetic"}, "notes_on_the_results": {"notes": ["The remaining notes are on the crystal's structure and ground state.", "In its magnetic order, a distortion strains the crystal by up to 2.2% and shifts atoms by up to 0.02 Å, which is averaged out in the structure that is given."]}, "run_times": {"this_property": ["Our DFT code, r²SCAN single point with Bader charges (8 atoms, 880 k-points, spin-polarised): 54 s on 16 vCPUs (AMD EPYC)."]}}